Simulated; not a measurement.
{"formula": "Si", "space_group": "Fd-3m", "property": "a dopant's or impurity's charge states, levels and formation energy", "of": {"defect": "Mn on Si's site"}, "series": ["Guests on Si's site in Si (Fd-3m)", "Mn on Si's site in different crystals"], "results": {"r²SCAN": {"method": {"name": "r²SCAN supercell at one k-point, searched from several starting structures in PBEsol, corrected for its size, and set against HSE06's band edges, with the energies of the states that are stable or nearly so from a larger supercell of 128 atoms at four k-points", "program": "VASP 6.6.1 for the supercells and the alignment of the band edges, and our DFT code for the host's permittivities, gap in HSE06 and competing phases, with our own scripts for the search, the relaxations and the size correction", "known_error": "As it's run here, against 45 measured levels of 3d metals on a site (19 in Si or Ge), this method was 0.21 eV off on average, or 17% of the gap (101% at worst), and mostly too high, where guessing mid-gap is 24% off. Any that it didn't find in the gap (8) count as at its edge. That missed our pass mark, since it often mistook the change from one guest to another. As it's run here, 30 levels of 3d metals were 0.19 eV from measured ones on average, or 22% of their mean depth, and mostly too high. Any that it didn't find in the gap (1) count as at its edge. The tests of the method as it's run here weren't blind: the calculation, and our rules for which values count, were refined after results on those cases had been seen, though nothing was fitted to them. With earlier builds and no larger supercell, a blind test passed our mark on 28 levels of Ti to Cu, nearly all in tetrahedral semiconductors, whose depths were 0.18 eV from measured ones on average (21% of the mean depth), though both in gaps of over 3.5 eV were 0.8 eV too high. Formation energies were checked only for 8 interstitial 3d metals in Si, and were 0.43 eV (16%) from measured ones on average, and mostly too low.", "formation_energies": "They are VASP's, all lowered by 0.01 eV, which is our DFT code's difference from it on single points at a charge of 0, each with its own elements. That is because VASP's PAW files here are lighter."}, "values": {"host_band_gap_in_HSE06_eV": 1.14, "stable_charges": [1, 0, -1], "transition_levels": [{"charges": "+1/0", "above_valence_band_eV": 0.3, "below_conduction_band_eV": 0.84}, {"charges": "0/-1", "above_valence_band_eV": 0.83, "below_conduction_band_eV": 0.31}], "formation_energy_with_fermi_level_at_valence_band_top_eV": {"+1": 2.48, "0": 2.78, "-1": 3.61, "-2": 5.15}, "formation_energy_with_fermi_level_in_mid_gap_eV": 2.78, "growth_for_these_energies": {"favours_the_defect": "most", "chemical_potentials_from_elements_at_0_K_eV": {"Mn": -0.83, "Si": 0.0}, "in_equilibrium_with": ["solid Mn₄Si₇ from our own calculations"]}, "unpaired_electrons": {"+1": 2, "0": 3, "-1": 4}, "capture_of_a_carrier": {"check_of_the_relaxation_energy": {"method": "r²SCAN in VASP, on its own structures, corrected for each cell's size", "in_the_first_supercell_at_one_k_point_eV": 0.11, "in_128_atoms_with_four_k_points_eV": 0.06, "note": "With those four the defect's level is a partly filled band, which can hide a real Jahn–Teller distortion, so that cell's value may itself be too low."}, "charge_before": -1, "captures": "hole", "zero_phonon_line_eV": 0.83, "relaxation_energy_eV": 0.11, "mean_phonon_energy_meV": 37, "huang_rhys_factor": 3.0, "classical_barrier_to_nonradiative_capture_eV": 1.15, "emission_peak_if_radiative_eV": 0.72, "emission_width_at_300_K_eV": 0.19}}, "bader_charges": {"method": "Bader's partition of r²SCAN's density in our DFT code, on VASP's structures and spins, in units of e. They are usually much smaller than formal charges.", "doubt": "For this defect, or for many in silicon, our DFT code warned of the partition, or left some electrons in basins without a nucleus. So all these charges may be far off.", "by_the_cell's_charge": {"+1": {"guest": 0.4, "atom_that_it_replaces": 0.0, "nearest_neighbours": [{"element": "Si", "count": 4, "mean_charge": -0.14, "in_the_perfect_crystal": 0.0}]}, "0": {"guest": 0.44, "atom_that_it_replaces": 0.0, "nearest_neighbours": [{"element": "Si", "count": 4, "mean_charge": -0.08, "in_the_perfect_crystal": 0.0}]}, "−1": {"guest": 0.47, "atom_that_it_replaces": 0.0, "nearest_neighbours": [{"element": "Si", "count": 4, "mean_charge": 0.01, "in_the_perfect_crystal": 0.0}]}}}, "second_code": {"method": "Our DFT code repeated the stable states in r²SCAN as single points on VASP's structures and spins, with its own PAW files and its own energies of the elements. It then searched each for a lower electronic state, with the spin free and the atoms held. The structures, the band edges, any change in a larger supercell and any hydrogen-like estimate are taken from the first calculation, so those aren't checked.", "levels_above_valence_band": {"(+1/0)": {"VASP_eV": 0.3, "dft_eV": 0.29, "difference_as_percent_of_the_gap": -0.3}, "(0/−1)": {"VASP_eV": 0.83, "dft_eV": 0.82, "difference_as_percent_of_the_gap": -0.7}}, "formation_energy_from_the_elements_in_mid_gap": {"VASP_eV": 1.95, "dft_eV": 1.95, "difference_as_percent": -0.3}, "search_by_charge": {"+1": "It found no state more than 0.05 eV lower.", "0": "It found no state more than 0.05 eV lower.", "−1": "It found no state more than 0.05 eV lower."}}}, "HSE06": {"method": {"name": "HSE06 supercell at one k-point, with the atoms relaxed from where r²SCAN left them after a search in PBEsol, and corrected for its size, with r²SCAN's changes of energy in a larger supercell of 128 atoms at four k-points", "program": "Our DFT code, after the semilocal runs in VASP 6.6.1, with our own scripts for the search, the relaxations and the size correction", "known_error": "As it's run here, against 45 measured levels of 3d metals on a site (19 in Si or Ge), this method was 0.18 eV off on average, or 16% of the gap (101% at worst), where guessing mid-gap is 24% off. Any that it didn't find in the gap (7) count as at its edge. That missed our pass mark, since it often mistook the change from one guest to another. As it's run here, 30 levels of 3d metals were 0.18 eV from measured ones on average, or 21% of their mean depth. Any that it didn't find in the gap (5) count as at its edge. The tests of the method as it's run here weren't blind: the calculation, and our rules for which values count, were refined after results on those cases had been seen, though nothing was fitted to them."}, "values": {"host_band_gap_eV": 1.14, "stable_charges": [1, 0, -1], "transition_levels": [{"charges": "+1/0", "above_valence_band_eV": 0.15, "below_conduction_band_eV": 0.99}, {"charges": "0/-1", "above_valence_band_eV": 0.69, "below_conduction_band_eV": 0.45}], "capture_of_a_carrier": {"check_of_the_relaxation_energy": {"method": "r²SCAN in VASP, on its own structures, corrected for each cell's size", "in_the_first_supercell_at_one_k_point_eV": 0.11, "in_128_atoms_with_four_k_points_eV": 0.06, "note": "With those four the defect's level is a partly filled band, which can hide a real Jahn–Teller distortion, so that cell's value may itself be too low."}, "charge_before": -1, "captures": "hole", "zero_phonon_line_eV": 0.69, "relaxation_energy_eV": 0.13, "mean_phonon_energy_meV": 39, "huang_rhys_factor": 3.2, "classical_barrier_to_nonradiative_capture_eV": 0.63, "emission_peak_if_radiative_eV": 0.56, "emission_width_at_300_K_eV": 0.21}}}, "DD-RSH-CAM": {"method": {"name": "DD-RSH-CAM supercell at one k-point, with the atoms relaxed from where r²SCAN left them after a search in PBEsol, and corrected for its size, with r²SCAN's changes of energy in a larger supercell of 128 atoms at four k-points", "program": "Our DFT code, after the semilocal runs in VASP 6.6.1, with our own scripts for the search, the relaxations and the size correction", "known_error": "As it's run here, against 42 measured levels of 3d metals on a site (19 in Si or Ge), this method was 0.23 eV off on average, or 19% of the gap (89% at worst), where guessing mid-gap is 24% off. Any that it didn't find in the gap (7) count as at its edge. That missed our pass mark, since it often mistook the change from one guest to another. It gave no value for 3 more. As it's run here, 27 levels of 3d metals were 0.44 eV from measured ones on average, or 51% of their mean depth. We count that as a miss. Any that it didn't find in the gap (7) count as at its edge. It gave no value for 3 more, which may be the harder ones. The tests of the method as it's run here weren't blind: the calculation, and our rules for which values count, were refined after results on those cases had been seen, though nothing was fitted to them."}, "values": {"host_band_gap_eV": 1.09, "stable_charges": [1, 0, -1], "transition_levels": [{"charges": "+1/0", "above_valence_band_eV": 0.11, "below_conduction_band_eV": 0.97}, {"charges": "0/-1", "above_valence_band_eV": 0.68, "below_conduction_band_eV": 0.41}], "capture_of_a_carrier": {"check_of_the_relaxation_energy": {"method": "r²SCAN in VASP, on its own structures, corrected for each cell's size", "in_the_first_supercell_at_one_k_point_eV": 0.11, "in_128_atoms_with_four_k_points_eV": 0.06, "note": "With those four the defect's level is a partly filled band, which can hide a real Jahn–Teller distortion, so that cell's value may itself be too low."}, "charge_before": -1, "captures": "hole", "zero_phonon_line_eV": 0.68, "relaxation_energy_eV": 0.11, "mean_phonon_energy_meV": 42, "huang_rhys_factor": 2.7, "classical_barrier_to_nonradiative_capture_eV": 0.7, "emission_peak_if_radiative_eV": 0.57, "emission_width_at_300_K_eV": 0.2}}}}, "formation_energy_from_the_elements_in_mid_gap": {"about": "The guest comes from its element at 0 K, and any atom that it replaces returns to its own, so no compound limits their chemical potentials. The Fermi level is in the middle of HSE06's gap, and each method has its own lowest charge there. The elements have r²SCAN's structures and magnetic orders in each method, but for weak moments and moves worth under 0.05 eV, and any change that r²SCAN found in a larger supercell is added in each. Unless it's noted otherwise, the r²SCAN and rev-vdW-DF2 values are VASP's, shifted by our DFT code's difference from it on single points in r²SCAN. The HSE06 value comes from the same code and supercells as its levels, with no dispersion forces. The rev-vdW-DF2 value comes from single points in VASP on r²SCAN's structures and spins, at each charge within 0.5 eV of the lowest in r²SCAN. HSE06's and rev-vdW-DF2's formation energies haven't been checked against measurements. HSE06's value rests on elemental Mn, and a hybrid is poorly suited to a magnetic metal.", "r²SCAN": {"program": "VASP, shifted towards our DFT code", "charge": 0, "energy_eV": 1.95}, "HSE06": {"program": "our DFT code", "charge": 0, "energy_eV": 1.91, "by_charge_with_fermi_level_at_valence_band_top_eV": {"+1": 1.76, "0": 1.91, "−1": 2.59}}, "rev-vdW-DF2": {"program": "VASP, shifted towards our DFT code", "charge": 0, "energy_eV": 2.17}, "agreement": {"on_the_sign": "they agree", "spread_eV": 0.26, "spread_as_percent_of_the_mean_size": 13}}, "explaining_quantities": {"about": "These are for the first supercell, and the charges that came out stable, except those whose energy is only an estimate. Each functional relaxes from the last one's structure, and stops once it's predicted to gain under 8 meV more (16 in r²SCAN, after its first step), so distances may be a few hundredths of an Å off its own minimum, or still the last one's. One k-point can split bonds that should be equal, by as much as 6% for a soft centre in a narrow gap, and so a splitting of that size doesn't show a real distortion. A guest's move off its site may be false too. Orbitals are Kohn–Sham ones at the supercell's one k-point, which misses the band edges, and count from that functional's own valence-band top with no correction for the cell's charge, so they aren't transition levels. The nearest atoms needn't all be bonded.", "host_band_edges_on_r²SCAN's_structure_with_the_mean_potentials_aligned": {"r²SCAN": {"valence_band_top_eV": 0.0, "conduction_band_bottom_eV": 0.79}, "HSE06": {"valence_band_top_eV": -0.26, "conduction_band_bottom_eV": 0.88}}, "host_static_permittivity_in_r²SCAN_principal_values": [11.7, 11.7, 11.7], "r²SCAN": {"moments_and_shares": "within VASP's atomic spheres", "nearest_atoms_of_the_replaced_atom_Å": {"Si": [2.35, 2.35, 2.36, 2.36]}, "by_charge": {"+1": {"nearest_atoms_Å": {"Si": [2.4, 2.4, 2.43, 2.43]}, "largest_move_of_a_host_atom_Å": 0.12, "the_cell's_moment_μB": 2, "moment_on_the_guest_μB": 3.21, "highest_filled_orbital": {"eV": -0.24, "percent_on_the_guest": 15}, "lowest_empty_orbital": {"eV": 0.11, "percent_on_the_guest": 38}}, "0": {"nearest_atoms_Å": {"Si": [2.4, 2.4, 2.41, 2.41]}, "guest_off_its_site_Å": 0.01, "largest_move_of_a_host_atom_Å": 0.09, "the_cell's_moment_μB": 3, "moment_on_the_guest_μB": 3.43, "highest_filled_orbital": {"eV": -0.04, "percent_on_the_guest": 35}, "lowest_empty_orbital": {"eV": 0.54, "percent_on_the_guest": 36}}, "-1": {"nearest_atoms_Å": {"Si": [2.38, 2.38, 2.38, 2.39]}, "guest_off_its_site_Å": 0.04, "largest_move_of_a_host_atom_Å": 0.09, "the_cell's_moment_μB": 4, "moment_on_the_guest_μB": 3.61, "highest_filled_orbital": {"eV": 0.37, "percent_on_the_guest": 34}, "lowest_empty_orbital": {"eV": 0.98, "percent_on_the_guest": 34}}}}, "HSE06": {"moments_and_shares": "Hirshfeld's and Voronoi's, in our DFT code", "nearest_atoms_of_the_replaced_atom_Å": {"Si": [2.35, 2.35, 2.36, 2.36]}, "by_charge": {"+1": {"nearest_atoms_Å": {"Si": [2.46, 2.46, 2.5, 2.51]}, "largest_move_of_a_host_atom_Å": 0.17, "the_cell's_moment_μB": 2, "moment_on_the_guest_μB": 3.7, "highest_filled_orbital": {"eV": -0.26, "percent_on_the_guest": 7}, "lowest_empty_orbital": {"eV": 0.39, "percent_on_the_guest": 18}}, "0": {"nearest_atoms_Å": {"Si": [2.43, 2.44, 2.46, 2.46]}, "guest_off_its_site_Å": 0.01, "largest_move_of_a_host_atom_Å": 0.11, "the_cell's_moment_μB": 3, "moment_on_the_guest_μB": 3.87, "highest_filled_orbital": {"eV": -0.12, "percent_on_the_guest": 18}, "lowest_empty_orbital": {"eV": 0.84, "percent_on_the_guest": 19}}, "-1": {"nearest_atoms_Å": {"Si": [2.41, 2.42, 2.42, 2.42]}, "guest_off_its_site_Å": 0.04, "largest_move_of_a_host_atom_Å": 0.11, "the_cell's_moment_μB": 4, "moment_on_the_guest_μB": 4.05, "highest_filled_orbital": {"eV": 0.29, "percent_on_the_guest": 18}, "lowest_empty_orbital": {"eV": 1.25, "percent_on_the_guest": 19}}}}, "DD-RSH-CAM": {"moments_and_shares": "Hirshfeld's and Voronoi's, in our DFT code", "nearest_atoms_of_the_replaced_atom_Å": {"Si": [2.35, 2.35, 2.36, 2.36]}, "by_charge": {"+1": {"nearest_atoms_Å": {"Si": [2.52, 2.52, 2.56, 2.57]}, "largest_move_of_a_host_atom_Å": 0.22, "the_cell's_moment_μB": 2, "moment_on_the_guest_μB": 4.12, "highest_filled_orbital": {"eV": -0.14, "percent_on_the_guest": 7}, "lowest_empty_orbital": {"eV": 0.34, "percent_on_the_guest": 15}}, "0": {"nearest_atoms_Å": {"Si": [2.48, 2.5, 2.52, 2.52]}, "guest_off_its_site_Å": 0.03, "largest_move_of_a_host_atom_Å": 0.19, "the_cell's_moment_μB": 3, "moment_on_the_guest_μB": 4.27, "highest_filled_orbital": {"eV": -0.09, "percent_on_the_guest": 7}, "lowest_empty_orbital": {"eV": 0.79, "percent_on_the_guest": 16}}, "-1": {"nearest_atoms_Å": {"Si": [2.45, 2.45, 2.48, 2.48]}, "guest_off_its_site_Å": 0.04, "largest_move_of_a_host_atom_Å": 0.16, "the_cell's_moment_μB": 4, "moment_on_the_guest_μB": 4.41, "highest_filled_orbital": {"eV": 0.3, "percent_on_the_guest": 16}, "lowest_empty_orbital": {"eV": 1.18, "percent_on_the_guest": 15}}}}}, "structure": {"host": {"relaxed_in": "r²SCAN", "relaxed_by": "our DFT code", "origin_choice": 2, "cell": {"a": 5.444}, "sites": [["Si", "8a", 0.125, 0.125, 0.125]], "starting_structure": "a measured one from the Crystallography Open Database"}, "defect_in_r²SCAN": {"supercell_vectors_Å": [[8.167, -8.167, 0.0], [8.167, 0.0, 8.167], [0.0, -8.167, 8.167]], "the_16_nearest_atoms_from_the_guest_by_charge_Å": {"+1": [["Si", -1.41, 1.45, 1.29], ["Si", 1.45, -1.41, 1.29], ["Si", -1.34, -1.34, -1.51], ["Si", 1.36, 1.36, -1.49], ["Si", 0.0, -2.73, 2.62], ["Si", -2.73, 0.0, 2.62], ["Si", 0.04, 2.76, 2.62], ["Si", 2.77, 0.04, 2.62], ["Si", -2.71, -2.7, -0.13], ["Si", 2.73, 2.73, -0.12], ["Si", 2.76, -2.73, -0.16], ["Si", -2.73, 2.76, -0.16], ["Si", -2.7, 0.05, -2.85], ["Si", 0.05, -2.7, -2.85], ["Si", 2.73, -0.01, -2.84], ["Si", -0.02, 2.73, -2.84]], "0": [["Si", 1.41, 1.4, -1.34], ["Si", -1.42, -1.42, -1.32], ["Si", -1.42, 1.38, 1.38], ["Si", 1.39, -1.41, 1.37], ["Si", 0.01, 2.71, -2.71], ["Si", 0.01, 2.72, 2.71], ["Si", -0.01, -2.72, -2.71], ["Si", -2.72, -0.01, -2.71], ["Si", 2.72, 0.01, -2.71], ["Si", 2.73, 0.0, 2.71], ["Si", -0.01, -2.74, 2.71], ["Si", -2.74, -0.02, 2.72], ["Si", -2.74, 2.73, -0.04], ["Si", 2.73, -2.74, -0.04], ["Si", 2.75, 2.74, -0.01], ["Si", -2.76, -2.76, 0.0]], "-1": [["Si", 1.38, -1.33, 1.41], ["Si", -1.34, 1.38, 1.41], ["Si", -1.35, -1.35, -1.43], ["Si", 1.37, 1.37, -1.41], ["Si", 2.71, -2.68, -0.03], ["Si", -2.68, 2.71, -0.03], ["Si", -2.7, -2.7, -0.07], ["Si", 0.02, -2.71, 2.71], ["Si", -2.72, 0.02, 2.71], ["Si", 2.73, 2.73, -0.07], ["Si", 0.02, 2.75, 2.71], ["Si", 0.0, -2.7, -2.77], ["Si", 2.75, 0.03, 2.72], ["Si", -2.7, 0.0, -2.77], ["Si", 0.04, 2.73, -2.76], ["Si", 2.73, 0.04, -2.76]]}}}, "notes": {"on all the methods": ["Charges from +3 to −3 were calculated, in a supercell of 54 atoms whose images lie 11.5 Å apart. There, at one mean-value k-point, away from Γ, VASP relaxed 56 defect structures with PBEsol, and then, with r²SCAN, the best at each charge that the defect held. A relaxation stops, often at its first step in the second functional, once it is predicted to gain under 4 meV more in the first or 8 meV in the second (16 after its first step), and that gain is counted. One that runs out of steps may have up to 50 meV left. The size correction (after Kumagai and Oba) uses a static permittivity of 11.7. Of the structures in PBEsol, 16 began from random distortions, at charges of +1, 0, −1 and −2. Where PBEsol left other forms near the best there, the lowest few were relaxed in r²SCAN too. That stage found no clearly lower state that is counted.", "Only the nearest neighbours are listed, so longer bonds may be left out.", "Every value leaves out spin–orbit coupling, which in r²SCAN narrows the host's gap by 0.02 eV (2%).", "The host was relaxed with its symmetry kept. On a coarser k-mesh that both codes took, VASP's gap with the supercell's PAW files differs from our DFT code's in HSE06 by +0.010 eV (+0.9%), and in DD-RSH-CAM by +0.034 eV (+3.1%).", "DD-RSH-CAM's share of exact exchange comes from the electronic permittivity in r²SCAN, and wasn't made self-consistent. Fitted to the screening in the random-phase approximation on r²SCAN's bands, its inverse range is 1.23 Å⁻¹.", "The search can still miss a lower structure. In 91 settled defects of a random sample, twelve further random starting structures at each charge that they held lowered the least energy at some Fermi level by over 0.1 eV in 11, in r²SCAN's first supercell. The median of those falls was 0.4 eV (17% of the gap), and the largest 1.9 eV. Counting unstable charges too, 27 of 424 states fell by over 0.1 eV. This record's values include no such further random structures.", "To scale any error here, 0.1 eV is 8.8% of this crystal's gap in HSE06. The tests and other runs of ours that the methods' notes cite mostly used earlier builds of the programs."], "on r²SCAN": ["Aligned by the mean electrostatic potential, HSE06's valence-band top lies 0.26 eV below r²SCAN's, and its conduction-band bottom 0.09 eV above r²SCAN's, whose gap is 0.79 eV with the supercell's settings. Unless it is said below, a deep level stays put while those edges move, so its depth changes by that edge's shift.", "With r²SCAN, VASP also relaxed the states that are stable or nearly so in a larger supercell, of 128 atoms whose images lie 15.4 Å apart, and corrected them likewise. That changed their energies by +0.02 eV at +1, +0.16 eV at 0 and +0.16 eV at −1. In that cell they and the perfect crystal were last relaxed with four k-points in place of one, which by itself changed their energies by up to 0.07 eV. The results include those changes, while the structures and the relaxation that follows a capture are the first cell's. Any other charge takes the change of the nearest one that was repeated. Counting from the valence-band top, the first cell alone gave (+1/0) at 0.16 eV; (0/−1) at 0.83 eV. A still larger cell might move (+1/0) and the formation energy by up to as much again, either way.", "At a charge of +1, with two unpaired electrons and 82% of the atoms' spin on one Mn, it has 4 Si at 2.40 to 2.43 Å, where Si had 4 Si at 2.36 Å. At a charge of 0, with three unpaired electrons and 87% of the atoms' spin on one Mn, it has 4 Si at 2.41 Å, where Si had 4 Si at 2.36 Å. At a charge of −1, with four unpaired electrons and 90% of the atoms' spin on one Mn, it has 4 Si at 2.39 Å, where Si had 4 Si at 2.36 Å.", "At a charge of −1 the defect can capture a hole from the valence-band top, which frees 0.83 eV. The atoms then move, by 1.5 amu^½ Å in mass-weighted distance, and give 0.11 eV to phonons, so the emission peaks at 0.72 eV. By the forces that set off that motion, the phonons' mean energy is 37 meV, and so the Huang–Rhys factor is 3.0. That makes the band 0.15 eV wide at half its height in the cold, and 0.19 eV at 300 K. The two states' parabolas cross 1.1 eV up, which is the classical barrier to capture without light. Any error in HSE06's gap passes into these energies. Stiff modes rule the phonons' mean energy, so the Huang–Rhys factor is a lower bound. This isn't the light of a transition within Mn's own d or f shells, which wasn't calculated. In our tests of an earlier version of this method in GaN, emission peaks were 0.15 to 0.9 eV too low, or 4 to 26% of its gap.", "Where Mn has a partly filled d or f shell, its levels are less sure, since r²SCAN misplaces such a shell.", "With the Fermi level at the valence-band top, the formation energy is 7.63 eV at a charge of −3. By these runs that charge is never stable, and in a larger cell the defect may not keep it.", "No formation energy is given at a charge of +3, where the spin that lay lowest in PBEsol had some of its charge in a band, so that the one that was kept may be an excited state.", "The chemical potentials rest on energies at 0 K in r²SCAN, by our DFT code, of the elements, the host and any competing phases, each relaxed within its symmetry and searched for lower magnetic states in small cells. Those phases were picked from lists of known and predicted crystals by earlier calculations and learned potentials' estimates, so one may have been missed. Unmeasured cells that seem to be only the host with a little of the guest weren't counted."], "on HSE06": ["Our DFT code then relaxed the perfect cell and eight of the defect's structures in HSE06, on the same lattice. The perfect cell's atoms hardly moved. The valence-band top is the perfect cell's highest level, moved by HSE06's step from its k-point to the true top, and the gap of 1.1 eV is HSE06's by our DFT code.", "At each structure's end our DFT code searched for a lower electronic state, with the net spin free. The atoms were held in that search, so it can miss a state that is lower only once they have moved. For the states that count it found none more than 0.03 eV lower.", "With r²SCAN, VASP also relaxed the states that are stable or nearly so in a larger supercell, of 128 atoms whose images lie 15.4 Å apart, and corrected them likewise. That changed their energies by +0.02 eV at +1, +0.16 eV at 0 and +0.16 eV at −1. In that cell they and the perfect crystal were last relaxed with four k-points in place of one, which by itself changed their energies by up to 0.07 eV. HSE06 wasn't run in that cell, and its energies at those charges are given the same changes. A still larger cell might move a level by up to as much again, either way. Any other charge takes the change of the nearest one that was repeated.", "As the Fermi level rises through the gap, the defect's charge goes from +1 to 0, then −1. (+1/0) lies 0.15 eV above the valence-band top and 0.99 eV below the conduction-band bottom. (0/−1) lies 0.69 eV above the valence-band top and 0.45 eV below the conduction-band bottom.", "Counting from the valence-band top, the study from r²SCAN's energies, in the same gap, has (+1/0) at 0.30 eV; (0/−1) at 0.83 eV.", "At a charge of +1, with two unpaired electrons and 69% of the atoms' spin on one Mn, it has 4 Si at 2.46 to 2.51 Å, where Si had 4 Si at 2.36 Å. At a charge of 0, with three unpaired electrons and 80% of the atoms' spin on one Mn, it has 4 Si at 2.43 to 2.46 Å, where Si had 4 Si at 2.36 Å. At a charge of −1, with four unpaired electrons and 88% of the atoms' spin on one Mn, it has 4 Si at 2.42 Å, where Si had 4 Si at 2.36 Å.", "In HSE06 some of the charge is in a band at a charge of +3 and −3, so those are left out.", "The defect's own relaxation in HSE06 gained 0.08 eV at +1, 0.05 eV at 0, 0.03 eV at −1 and 0.02 eV at −2.", "At a charge of −1 the defect can capture a hole from the valence-band top, which frees 0.69 eV. The atoms then move, by 1.3 amu^½ Å in mass-weighted distance, and give 0.13 eV to phonons, so the emission peaks at 0.56 eV. By the forces that set off that motion, the phonons' mean energy is 39 meV, and so the Huang–Rhys factor is 3.2. That makes the band 0.17 eV wide at half its height in the cold, and 0.21 eV at 300 K. The two states' parabolas cross 0.63 eV up, which is the classical barrier to capture without light. Any error in HSE06's gap passes into these energies. Stiff modes rule the phonons' mean energy, so the Huang–Rhys factor is a lower bound. This isn't the light of a transition within Mn's own d or f shells, which wasn't calculated. This hybrid's light, as it's calculated here, wasn't checked against measurement.", "Where Mn has a partly filled d or f shell, its levels are less sure, since its starting structures and spins come from semilocal functionals, and a hybrid too can misplace such a shell."], "on DD-RSH-CAM": ["Our DFT code then relaxed the perfect cell and eight of the defect's structures in DD-RSH-CAM, on the same lattice. The perfect cell's atoms hardly moved. The valence-band top is the perfect cell's highest level, moved by DD-RSH-CAM's step from its k-point to the true top, and the gap of 1.1 eV is DD-RSH-CAM's by our DFT code. DD-RSH-CAM's share of exact exchange falls from 100% at short range to 8% at long range, which is the inverse of the crystal's electronic permittivity, and is half way between at 0.4 Å.", "At each structure's end our DFT code searched for a lower electronic state, with the net spin free. The atoms were held in that search, so it can miss a state that is lower only once they have moved. For the states that count it found none more than 0.03 eV lower.", "With r²SCAN, VASP also relaxed the states that are stable or nearly so in a larger supercell, of 128 atoms whose images lie 15.4 Å apart, and corrected them likewise. That changed their energies by +0.02 eV at +1, +0.16 eV at 0 and +0.16 eV at −1. In that cell they and the perfect crystal were last relaxed with four k-points in place of one, which by itself changed their energies by up to 0.07 eV. DD-RSH-CAM wasn't run in that cell, and its energies at those charges are given the same changes. A still larger cell might move a level by up to as much again, either way. Any other charge takes the change of the nearest one that was repeated.", "As the Fermi level rises through the gap, the defect's charge goes from +1 to 0, then −1. (+1/0) lies 0.11 eV above the valence-band top and 0.97 eV below the conduction-band bottom. (0/−1) lies 0.68 eV above the valence-band top and 0.41 eV below the conduction-band bottom.", "Counting from the valence-band top, the study from r²SCAN's energies, in HSE06's gap of 1.1 eV, has (+1/0) at 0.30 eV; (0/−1) at 0.83 eV. That puts (+1/0) 0.85 eV and (0/−1) 0.31 eV below HSE06's conduction-band bottom.", "At a charge of +1, with two unpaired electrons and 66% of the atoms' spin on one Mn, it has 4 Si at 2.52 to 2.57 Å, where Si had 4 Si at 2.36 Å. At a charge of 0, with three unpaired electrons and 77% of the atoms' spin on one Mn, it has 4 Si at 2.48 to 2.52 Å, where Si had 4 Si at 2.36 Å. At a charge of −1, with four unpaired electrons and 89% of the atoms' spin on one Mn, it has 4 Si at 2.45 to 2.48 Å, where Si had 4 Si at 2.36 Å.", "In DD-RSH-CAM some of the charge is in a band at a charge of −3, so that state is left out.", "The defect's own relaxation in DD-RSH-CAM gained 0.46 eV at +3, 0.27 eV at +1, 0.19 eV at 0, 0.14 eV at −1 and 0.10 eV at −2.", "At a charge of −1 the defect can capture a hole from the valence-band top, which frees 0.68 eV. The atoms then move, by 1.2 amu^½ Å in mass-weighted distance, and give 0.11 eV to phonons, so the emission peaks at 0.57 eV. By the forces that set off that motion, the phonons' mean energy is 42 meV, and so the Huang–Rhys factor is 2.7. That makes the band 0.16 eV wide at half its height in the cold, and 0.20 eV at 300 K. The two states' parabolas cross 0.70 eV up, which is the classical barrier to capture without light. Any error in DD-RSH-CAM's gap passes into these energies. Stiff modes rule the phonons' mean energy, so the Huang–Rhys factor is a lower bound. This isn't the light of a transition within Mn's own d or f shells, which wasn't calculated. This hybrid's light, as it's calculated here, wasn't checked against measurement.", "Where Mn has a partly filled d or f shell, its levels are less sure, since its starting structures and spins come from semilocal functionals, and a hybrid too can misplace such a shell.", "The level (+1/0) lies so near the valence-band top that the charge +1 may not be stable."]}, "run_times": ["HSE06 single point, with a search for lower states, in our DFT code (54 atoms): 12 s on one H100.", "HSE06 relaxation, with a search for lower states, in our DFT code, 2 runs (54 atoms): 10 to 23 s each on one H100.", "HSE06 band edges of the host in our DFT code (2 atoms): 4 s on 16 vCPUs (AMD EPYC).", "HSE06 relaxation, with a search for lower states, in our DFT code, 5 runs (54 atoms): 14 to 29 s each on one H200.", "HSE06 relaxation, with a search for lower states, in our DFT code, 3 runs (54 atoms): 373 to 634 s each on 8 vCPUs (AMD EPYC, Intel Xeon).", "DD-RSH-CAM single point, with a search for lower states, in our DFT code, 2 runs (54 atoms): 22 to 34 s each on one H200.", "DD-RSH-CAM relaxation, with a search for lower states, in our DFT code, 2 runs (54 atoms): 13 to 46 s each on one H100.", "DD-RSH-CAM band edges of the host in our DFT code (2 atoms): 6 s on 16 vCPUs (AMD EPYC).", "DD-RSH-CAM relaxation, with a search for lower states, in our DFT code, 6 runs (54 atoms): 23 to 48 s each on one H200.", "DD-RSH-CAM relaxation, with a search for lower states, in our DFT code (54 atoms): 511 s on 8 vCPUs (AMD EPYC).", "HSE06 single point, with a search for lower states, in our DFT code (54 atoms): 13 s on one H200.", "HSE06 single point of a reference in our DFT code, 2 runs (2 to 29 atoms): 9 to 716 s each on 8 vCPUs (AMD EPYC).", "r²SCAN single point, with a search for lower states, in our DFT code, 4 runs (54 atoms): 35 to 78 s each on 8 vCPUs (AMD EPYC).", "r²SCAN single point of a reference in our DFT code, 2 runs (2 to 29 atoms): 2 to 75 s each on 8 vCPUs (AMD EPYC)."]}